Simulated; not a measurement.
{"formula": "Sr2MgSbO6", "space_group": "R-3", "property": "orbital make-up of the electronic states", "method": {"name": "r²SCAN, with Löwdin's projections of the states", "program": "our DFT code", "known_error": "In our tests on 61 crystals, our DFT code and VASP agreed within 0.05 eV on a centre and 1 point on a share nine times in ten, but another choice of orbitals often changes a share by 10 to 60% of itself, and typically moves a centre by 0.1 eV, or by 0.3 for an early metal's d and 0.7 for a metal's p."}, "notes": ["Our DFT code projects the states on free atoms' orbitals, made orthogonal by Löwdin's method, and our own script averages over energy, so counts and shares are approximate.", "A shell's centre is the mean energy of the middle 80% of its filled states, over all its element's atoms, and its marks are the means around their 10% and 90% points. Its count includes its share of the bonds, so a formally empty shell has one too.", "What a shell has below the lowest energy that is counted, as in the 2s bands of N, O and F, is left out, so its count can be short.", "Energies are from the Fermi level, and states are counted down to −12 eV, or −17 for Sb 5s. A shell may have gaps between its marks, so its centre is a mean and needn't be a level. Weight in a distant band can pull a mark far out, and the centre too.", "Densities of states are of both spins, and are converged to about 5%, except beside narrow peaks and in dips. Those at the Fermi level are averaged over about 0.1 eV, so beside a steep edge they take in its tail.", "The rest of the states lies in shells that aren't named, such as most elements' outer s, or in no orbital, as between the atoms. Most metals' empty p shells aren't projected on, so their neighbours' counts and shares take in part of that weight.", "The empty d shell of Sr is projected on for the shares, and not for the counts.", "The d shell of Sr is wide enough to take in part of the neighbours' states, so its weight at the Fermi level can be too high.", "These states are calculated without spin–orbit coupling, which would split Sb 5p.", "The remaining notes are on the crystal's structure and ground state.", "r²SCAN can give a metal moments that are too large, or that the real one lacks, and can choose the wrong order."], "caution": "The crystal's structure or ground state is in some doubt; see the notes after the results.", "structure": {"cell": {"a": 5.663, "c": 13.779}, "sites": [["Sr", "6c", 0, 0, 0.2499], ["Mg", "3a", 0, 0, 0], ["Sb", "3b", 0, 0, 0.5], ["O", "18f", 0.0071, 0.4711, 0.2485]], "relaxed_in": "r²SCAN", "starting_structure": "a calculated one from the Alexandria database"}, "values": {"filled_shells": {"Sb 5s": {"electrons_per_atom": 0.6, "centre_eV": -7.37, "lower_mark_eV": -7.8, "upper_mark_eV": -7.1}, "Sb 5p": {"electrons_per_atom": 1.0, "centre_eV": -4.2, "lower_mark_eV": -4.9, "upper_mark_eV": -3.0}, "O 2p": {"electrons_per_atom": 5.2, "centre_eV": -1.83, "lower_mark_eV": -4.5, "upper_mark_eV": -0.5}}, "states_at_the_fermi_level_per_eV_per_atom": 0.43, "mean_states_per_eV_per_atom_in_ranges_from_the_fermi_level": {"−1.5 to 0 eV": 1.0, "−0.3 to 0 eV": 0.51, "0 to 0.3 eV": 0.32, "0 to 1.5 eV": 0.066}, "shares_at_the_fermi_level_percent": {"O 2p": 96, "Sr 4d": 2, "the rest": 1}, "states_at_the_fermi_level_per_eV_per_atom_of_its_element": {"Sr 4d": 0.044, "Sb 5s": 0.001, "Sb 5p": 0.008, "O 2p": 0.69}}, "ground_state": {"method": "r²SCAN", "program": "our DFT code", "energy_above_hull_meV_per_atom": 36, "magnetic_order": "ferromagnetic"}, "notes_on_the_results": {"notes": ["Within 1.5 eV of the Fermi level the density of states, per eV and atom and averaged over about 0.1 eV, is highest (1.27) at −1.10 eV. It stays above half of that from −2.63 to −0.28 eV, which reaches beyond those 1.5 eV. Within 1.5 eV of the Fermi level it is lowest (0.000) at the upper end of that range.", "The remaining notes are on the crystal's structure and ground state.", "The crystal's relaxation began in space group P-1 with 10 atoms in the primitive cell, and ended within 0.03 Å of the higher symmetry of space group R-3.", "The crystal's carriers and moments are those of holes in its anions' p bands. A functional without exact exchange spreads such holes too far, and so can a hybrid on the same symmetric structure. A real crystal would probably trap them, on single anions or in bonds between two, and not be a magnetic metal."]}, "run_times": {"this_property": ["Our DFT code, r²SCAN single point with density of states, 2 runs (10 atoms, 8×8×8 k-mesh, 14×14×14 k-mesh for the density of states, spin-polarised): 2.1 to 2.2 min each on 16 vCPUs (AMD EPYC).", "Of these, the runs added for the analysis of the shells (methods run: r²SCAN) used 35 vCPU-minutes.", "Of these, the runs added for the analysis of the Fermi level (methods run: r²SCAN) used 33 vCPU-minutes.", "A calculation may also rest on runs that weren't added for it."]}}